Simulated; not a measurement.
{"formula": "Zr2Ti5Co2Pd", "space_group": "P4/mbm", "property": "magnetic ground state among collinear orders", "method": {"name": "r²SCAN", "program": "dft", "known_error": "On metals of V to Ni other than oxides and halides in our tests, it told rightly whether a magnet has a net moment or is an antiferromagnet in 82 of 96, made strong magnets' net moments 14% too large on average, and gave moments to 13 of 22 that have no magnetic order. Its competing phases and elements may have used any of our builds. Put on one zero, their energies agreed within 0.13 meV per atom in nine of ten, but about one magnetic run in fifty ended in another state."}, "notes": ["r²SCAN puts the magnetic metals Cr, Fe and Co too low in energy beside many of their compounds, so one that has been made can seem unstable, most of all where that element is among its competing phases."], "structure": {"cell": {"a": 10.371, "c": 3.094}, "sites": [["Zr", "4g", 0.1765, 0.6765, 0], ["Ti", "2c", 0, 0.5, 0.5], ["Ti", "8j", 0.0605, 0.2089, 0.5], ["Co", "4g", 0.3716, 0.8716, 0], ["Pd", "2a", 0, 0, 0]], "relaxed_in": "r²SCAN", "starting_structure": "a calculated one from the Alexandria database"}, "values": {"magnetic_order": "none", "kind_of_order_is_decided_in_this_method": true, "net_moment_μB_per_formula_unit": 0.0}, "ground_state": {"method": "r²SCAN", "program": "dft", "energy_above_hull_meV_per_atom": 52}, "notes_on_the_results": {"notes": ["No lower state came from starting with parallel or opposed spins."]}}